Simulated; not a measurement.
{"formula": "Ti3Zn", "space_group": "Pm-3m", "property": "electric field gradients and quadrupole couplings", "method": {"name": "r²SCAN", "program": "dft", "known_error": "In our tests on 74 crystals, none a known magnet or with a U, 83 quadrupole couplings lay typically 10% from the measured ones, but small ones can be far off, and in four salts with nearly degenerate d orbitals Fe's Mössbauer splittings were mostly 1.6 to 3 times too large."}, "notes": ["The gradients are for atoms at rest. Vzz is the tensor's principal value of largest size. A coupling is the size of eQVzz/h, for the isotope's tabulated quadrupole moment Q (Stone, IAEA, INDC(NDS)-0833, 2021).", "The remaining notes are on the crystal's structure and ground state.", "r²SCAN can give a metal moments that are too large, or that the real one lacks, and can choose the wrong order."], "caution": "Some of these results are doubtful; see the notes after them.", "structure": {"cell": {"a": 4.011}, "sites": [["Ti", "3c", 0, 0.5, 0.5], ["Zn", "1a", 0, 0, 0]], "relaxed_in": "r²SCAN", "starting_structure": "a calculated one from the Materials Project"}, "values": {"sites": {"Ti": {"Vzz_1e21_V_per_m2": -0.77, "asymmetry": 0.0, "Vzz_axis": "along ⟨100⟩", "isotope": "49Ti", "quadrupole_coupling_size_MHz": 4.59, "highest_NQR_line_MHz": 0.984}, "Zn": {"Vzz_1e21_V_per_m2": -0.24, "asymmetry": 0.0, "isotope": "67Zn", "quadrupole_coupling_size_MHz": 0.701, "highest_NQR_line_MHz": 0.21}}}, "ground_state": {"method": "r²SCAN", "program": "dft", "energy_above_hull_meV_per_atom": 22, "magnetic_order": "antiferromagnetic"}, "notes_on_the_results": {"notes": ["Among the atoms of Ti, Vzz lies along 3 different directions.", "At Zn, a coarser mesh of k-points may change the gradient by up to a quarter, or by 0.04 × 10²¹ V/m² where it is small.", "The gradients are those of the magnetic state, whose order, uneven filling of the orbitals or slight distortion can give a site a gradient or an asymmetry that the structure's symmetry forbids. Where it makes a site's atoms differ, the largest is given. Vzz runs from −0.77 to +0.67 at Ti. An NQR line leaves out the hyperfine field of that order, which would split it.", "The remaining notes are on the crystal's structure and ground state.", "Another structure of this formula, one built by analogy with a form of Ti₃Hg, in space group Pm-3n, lies 12 meV per atom below the crystal.", "In its magnetic order, a distortion strains the crystal by up to 0.4%, which is averaged out in the structure that is given."]}, "run_times": {"this_property": ["r²SCAN single point with electric field gradients, 2 runs (8 atoms, spin-polarised): 28 s (1,440 k-points) and 35 s (3,072 k-points) on 16 vCPUs (Intel Xeon)."]}}